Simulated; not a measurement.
{"formula": "InAs", "crystal": "InAs", "space_group": "F-43m", "property": "how much a point defect lowers the lattice thermal conductivity", "of": {"defect": "Ca on In's site", "site": "4a (0, 0, 0)", "charge": -1, "unpaired_electrons": 0, "guest's_distance_from_that_site_in_r²SCAN_Å": 0.01, "masses_amu": {"Ca": 40.1, "In": 114.8}, "1e20_per_cm3_as_percent_of_the_atoms": 0.29}, "series": ["Defects on In's site in InAs, at a charge of −1, as scatterers of heat", "Ca on In's site in InAs, at each charge, as a scatterer of heat", "Ca on In's site in different crystals, at a charge of −1, as a scatterer of heat"], "method": {"programs": "VASP 6.6.1 for the forces, phono3py 4.13 for three-phonon scattering and the Boltzmann equation, FourPhonon 1.3 for four-phonon scattering, and our own scripts for the sum over the three lowest branches, isotope scattering (by Tamura's formula), relaxations, force constants and T-matrix", "steps": ["The defect's spin and starting structure were taken from a separate search of ours in VASP, among several structures.", "It was relaxed in r²SCAN in supercells of 64 and 216 sites, and from r²SCAN's structure in HSE06 and in PBEsol in 64, each at that method's own lattice constants, in a uniform background charge. Since one k-point can distort a defect in the small supercell, r²SCAN relaxed it there with 4 symmetric ones, and the force that one alone then leaves was taken out of the other two methods' relaxations. Its distances and stretching constants are given for the large supercell in r²SCAN, and for the small one in the other two.", "In each of those, force constants were calculated for the guest and its first neighbours, and for any far-moved or spin-bearing atoms and their neighbours, by moves of ±0.02 Å, with symmetry used for equivalent atoms. In r²SCAN's small supercell that was done for the nearest 17 atoms, out to about the second neighbours, and every method takes the outer ones' part from there. HSE06 and PBEsol take the change from the small supercell to the large one from r²SCAN. Further out, to about 12 Å, the change in the force constants comes from the defect's strain and the pure crystal's third-order constants.", "Each phonon's rate of scattering is the T-matrix's, which holds to all orders for one defect in an endless crystal (after Mingo and others, 2010). It's averaged over the defect's orientations, multiplied by the concentration, and added to the phonon's other rates. A rate that is given for a frequency is a weighted mean over the phonons within about 12% of it, each scaled to it as the fourth power (or within about 20% and as the square, for the pure crystal's). So near a sharp resonance it can be far from the rate at that very frequency. Mass and bonds interfere, so their separate parts don't add up to the whole. A resonance here is a frequency at which one scattering channel's phase shift rises through an odd multiple of π/2, where that channel scatters as strongly as it can. It may be sharp or very broad, and is counted only if the shift goes on by at least 0.1π before it falls back. The shifts are found with the crystal's spectrum smoothed over about 0.2% of its highest frequency, so a resonance that needs a sharper feature of that spectrum, such as a flat band's edge, isn't counted. In 200 tests on coarser grids of frequencies and wavevectors, 96% gave the same result within 3%. In the others the lowest resonance moved by up to 60%, or was found on only one grid.", "The pure crystal was relaxed in each method, at 0 K and with no thermal expansion. HSE06's was relaxed in r²SCAN with the hybrid's change in the forces and stress added, as found in a supercell of 64 atoms.", "Its harmonic force constants come from moving each atom by ±0.02 Å, in r²SCAN in a supercell of 216 atoms. HSE06's and PBEsol's are those, plus the method's own difference from r²SCAN in 64 atoms. Each supercell has one k-point, away from Γ, and a cutoff of 420 eV. The host's In has its d shell in the PAW core. The dipoles' long-range part has VASP's Born charges in PBEsol, and the electronic permittivity in HSE06 from our DFT code. It's multiplied by 1.01 in HSE06 and 0.86 in PBEsol, as fitted to their distant force constants.", "Its third- and fourth-order constants were fitted to the forces in small, randomly shaken supercells, in r²SCAN and in PBEsol. HSE06 has no fit of its own. It takes r²SCAN's, with the third order multiplied by 1.03, the ratio of the two methods' cubic forces in one shaken supercell.", "The conductivity is the lattice's alone, with three-phonon, four-phonon and natural isotope scattering, and is a mean over directions unless one is named. Relaxation times were summed over a mesh of 29,791 wavevectors, except in the three lowest branches, which our own script summed over 6,000 distinct ones that crowd towards Γ. There the three- and four-phonon rates are interpolated, with the three-phonon ones near Γ calculated on meshes two and four times as fine. For longer waves than were calculated, both are taken to fall as the square of the frequency. What the full solution of the Boltzmann equation adds to the relaxation times' result was taken from a mesh of 9,261 wavevectors, and the tunnelling between branches was added."], "known_error": "This method missed our pass mark against measurements at 300 K. For 11 impurities that give few free carriers, r²SCAN's added thermal resistivity is typically off by a factor of 1.6, either way, where the mark was 1.5. The worst three are off by 2.5 to 3, and the conductivity itself typically by 22%. Of 21 pairs of their samples that differ clearly, 15 are in the right order. A twelfth impurity gave no result. It's much worse for dopants that give free carriers. For five in Si, 3C-SiC and GaN, the measured added resistivity is typically four times r²SCAN's, and can be far more, probably because the carriers' own scattering is left out. So these values aren't those of a crystal with that many free carriers. The change in the force constants is cut off beyond the nearest atoms, in every method alike. Against r²SCAN's own forces for a frozen sound wave, on ten dopants, that put the bonds' part of the scattering off by about 10% in the middle of the acoustic band, and by a typical factor of 1.5 (2.7 at worst) at the lowest frequencies tested, either way. Against published calculations of 12 defects, r²SCAN's added resistivity is within 40% for nine. For three shallow dopants it's about two to four times smaller than theirs, which we haven't explained."}, "results": {"r²SCAN": {"mean_conductivity_at_300_K_without_free_carriers_W_per_m_K": {"pure": 25.3, "1e17 per cm³": 25.2, "1e18 per cm³": 24.6, "1e19 per cm³": 20.6, "1e20 per cm³": 12.5, "1e21 per cm³": 6.05}, "defects_per_cm3_that_lower_it_by": {"a tenth": 4.2e+18, "half": 9.4e+19}, "with_1e20_defects_per_cm3": {"fall_at_300_K_percent": 51, "added_thermal_resistivity_at_300_K_m_K_per_kW": 41, "conductivity_at_300_K_with_part_of_the_scattering_W_per_m_K": {"the change of mass alone": 21.3, "the change of the bonds alone": 12.6}, "other_conductivities_W_per_m_K": {"at 200 K": {"pure": 42.9, "with_defects": 17.5}, "at 400 K": {"pure": 17.5, "with_defects": 9.74}, "at 600 K": {"pure": 10.3, "with_defects": 6.75}, "with boundaries that limit free paths to 20 nm, at 300 K": {"pure": 3.37, "with_defects": 2.63}, "with boundaries that limit free paths to 100 nm, at 300 K": {"pure": 7.73, "with_defects": 4.74}, "with boundaries that limit free paths to 1000 nm, at 300 K": {"pure": 16.4, "with_defects": 7.66}}, "below_which_half_of_the_heat_is_carried_by_relaxation_times_at_300_K": {"frequency_THz": {"pure": 1.1}, "free_path_nm": {"pure": 420}}, "mean_scattering_rates_of_phonons_at_300_K_per_ns": {"0.5 THz": {"by_the_defects": 0.41, "by_their_mass_alone": 0.026, "by_their_bonds_alone": 0.41, "in_the_pure_crystal": 2.8}, "1 THz": {"by_the_defects": 22, "by_their_mass_alone": 0.57, "by_their_bonds_alone": 49, "in_the_pure_crystal": 5.0}, "1.5 THz": {"by_the_defects": 67, "by_their_mass_alone": 6.6, "by_their_bonds_alone": 66, "in_the_pure_crystal": 29}, "2 THz": {"by_the_defects": 33, "by_their_mass_alone": 30, "by_their_bonds_alone": 39, "in_the_pure_crystal": 100}}}, "lowest_resonance": "none up to 2.8 THz, below which over 90% of the pure crystal's heat is carried", "the_guest's_neighbours": [{"to": "4 As", "distance_Å": 2.8, "stretching_constant_eV_per_Å2": 4.6}], "In's_neighbours_in_the_pure_crystal": [{"to": "4 As", "distance_Å": 2.65, "stretching_constant_eV_per_Å2": 5.2}], "principal_stiffnesses_against_moving_that_atom_alone_eV_per_Å2": {"Ca": [6.5, 6.5, 6.5], "In in the pure crystal": [8.2, 8.2, 8.2]}}, "HSE06": {"mean_conductivity_at_300_K_without_free_carriers_W_per_m_K": {"pure": 28.4, "1e17 per cm³": 28.3, "1e18 per cm³": 27.6, "1e19 per cm³": 23.2, "1e20 per cm³": 14.0, "1e21 per cm³": 6.75}, "defects_per_cm3_that_lower_it_by": {"a tenth": 4.2e+18, "half": 9.5e+19}, "with_1e20_defects_per_cm3": {"fall_at_300_K_percent": 51, "added_thermal_resistivity_at_300_K_m_K_per_kW": 36, "conductivity_at_300_K_with_part_of_the_scattering_W_per_m_K": {"the change of mass alone": 24.0, "the change of the bonds alone": 14.1}, "other_conductivities_W_per_m_K": {"at 200 K": {"pure": 47.7, "with_defects": 19.6}, "at 400 K": {"pure": 19.9, "with_defects": 11.0}, "at 600 K": {"pure": 11.9, "with_defects": 7.66}, "with boundaries that limit free paths to 20 nm, at 300 K": {"pure": 3.5, "with_defects": 2.74}, "with boundaries that limit free paths to 100 nm, at 300 K": {"pure": 8.21, "with_defects": 5.1}, "with boundaries that limit free paths to 1000 nm, at 300 K": {"pure": 18.0, "with_defects": 8.51}}, "below_which_half_of_the_heat_is_carried_by_relaxation_times_at_300_K": {"frequency_THz": {"pure": 1.1}, "free_path_nm": {"pure": 470}}, "mean_scattering_rates_of_phonons_at_300_K_per_ns": {"0.5 THz": {"by_the_defects": 0.32, "by_their_mass_alone": 0.023, "by_their_bonds_alone": 0.32, "in_the_pure_crystal": 2.5}, "1 THz": {"by_the_defects": 13, "by_their_mass_alone": 0.48, "by_their_bonds_alone": 26, "in_the_pure_crystal": 4.1}, "1.5 THz": {"by_the_defects": 79, "by_their_mass_alone": 4.9, "by_their_bonds_alone": 76, "in_the_pure_crystal": 23}, "2 THz": {"by_the_defects": 32, "by_their_mass_alone": 31, "by_their_bonds_alone": 38, "in_the_pure_crystal": 88}}}, "lowest_resonance": "none up to 2.9 THz, below which over 90% of the pure crystal's heat is carried", "the_guest's_neighbours": [{"to": "4 As", "distance_Å": 2.79, "stretching_constant_eV_per_Å2": 4.7}], "In's_neighbours_in_the_pure_crystal": [{"to": "4 As", "distance_Å": 2.65, "stretching_constant_eV_per_Å2": 5.3}], "principal_stiffnesses_against_moving_that_atom_alone_eV_per_Å2": {"Ca": [6.5, 6.5, 6.5], "In in the pure crystal": [8.4, 8.4, 8.4]}}, "PBEsol": {"mean_conductivity_at_300_K_without_free_carriers_W_per_m_K": {"pure": 21.6, "1e17 per cm³": 21.5, "1e18 per cm³": 20.8, "1e19 per cm³": 17.2, "1e20 per cm³": 10.4, "1e21 per cm³": 4.97}, "defects_per_cm3_that_lower_it_by": {"a tenth": 3.5e+18, "half": 8.7e+19}, "with_1e20_defects_per_cm3": {"fall_at_300_K_percent": 52, "added_thermal_resistivity_at_300_K_m_K_per_kW": 50, "conductivity_at_300_K_with_part_of_the_scattering_W_per_m_K": {"the change of mass alone": 18.2, "the change of the bonds alone": 10.6}, "other_conductivities_W_per_m_K": {"at 200 K": {"pure": 37.1, "with_defects": 14.6}, "at 400 K": {"pure": 14.6, "with_defects": 8.03}, "at 600 K": {"pure": 8.51, "with_defects": 5.5}, "with boundaries that limit free paths to 20 nm, at 300 K": {"pure": 3.21, "with_defects": 2.46}, "with boundaries that limit free paths to 100 nm, at 300 K": {"pure": 7.06, "with_defects": 4.21}, "with boundaries that limit free paths to 1000 nm, at 300 K": {"pure": 14.2, "with_defects": 6.46}}, "below_which_half_of_the_heat_is_carried_by_relaxation_times_at_300_K": {"frequency_THz": {"pure": 1.0}, "free_path_nm": {"pure": 360}}, "mean_scattering_rates_of_phonons_at_300_K_per_ns": {"0.5 THz": {"by_the_defects": 0.74, "by_their_mass_alone": 0.031, "by_their_bonds_alone": 0.78, "in_the_pure_crystal": 3.2}, "1 THz": {"by_the_defects": 80, "by_their_mass_alone": 0.76, "by_their_bonds_alone": 160, "in_the_pure_crystal": 7.5}, "1.5 THz": {"by_the_defects": 53, "by_their_mass_alone": 12, "by_their_bonds_alone": 53, "in_the_pure_crystal": 40}, "2 THz": {"by_the_defects": 38, "by_their_mass_alone": 28, "by_their_bonds_alone": 45, "in_the_pure_crystal": 110}}}, "lowest_resonance": "none up to 2.6 THz, below which over 90% of the pure crystal's heat is carried", "the_guest's_neighbours": [{"to": "4 As", "distance_Å": 2.77, "stretching_constant_eV_per_Å2": 4.6}], "In's_neighbours_in_the_pure_crystal": [{"to": "4 As", "distance_Å": 2.65, "stretching_constant_eV_per_Å2": 5.2}], "principal_stiffnesses_against_moving_that_atom_alone_eV_per_Å2": {"Ca": [6.2, 6.2, 6.2], "In in the pure crystal": [7.9, 7.9, 7.9]}}}, "agreement": "At 300 K, 1e20 of these defects per cm³ lower the mean conductivity by 51% in r²SCAN, 51% in HSE06 and 52% in PBEsol. So the methods roughly agree on the added resistivity, whose largest value is 1.38 times the smallest. Beside that of the In that it replaces, the guest's mean stiffness is 20% lower in r²SCAN, 22% lower in HSE06 and 21% lower in PBEsol. In every method the change of the bonds alone scatters more than that of mass. None of them has a resonance in the range that was searched.", "structure": {"host": {"cell_in_Å": {"r²SCAN": {"a": 6.131}, "HSE06": {"a": 6.109}, "PBEsol": {"a": 6.123}}, "sites_in_r²SCAN": [["In", "4a", 0.0, 0.0, 0.0], ["As", "4c", 0.25, 0.25, 0.25]], "starting_structure": "a measured one from the Crystallography Open Database"}, "the_guest's_place_in_r²SCAN_as_fractions_of_the_cell": [0.001, 0.001, 0.999], "nearby_atoms_in_r²SCAN_in_Å_from_the_guest_with_x_along_a_and_y_in_the_plane_of_a_and_b": [["Ca", 0.0, 0.0, 0.0], ["As", 1.61, 1.61, 1.62], ["As", -1.62, -1.62, 1.62], ["As", -1.62, 1.61, -1.61], ["As", 1.61, -1.62, -1.61], ["In", 3.09, 3.09, 0.05], ["In", -0.05, 3.09, -3.09], ["In", 3.09, -0.05, -3.09], ["In", -3.09, -3.09, 0.04], ["In", -3.1, 0.04, -3.09], ["In", 3.09, 0.04, 3.1], ["In", -0.04, -3.09, 3.09], ["In", 3.09, -3.1, -0.04], ["In", 0.04, -3.1, -3.09], ["In", -3.1, 3.09, -0.04], ["In", -3.09, -0.04, 3.09], ["In", 0.04, 3.09, 3.1]]}, "notes": {"on all the methods": ["These values are for this defect alone, spread at random, with no clusters or precipitates. The higher concentrations may be far more than the crystal can dissolve.", "A charged defect comes with free carriers or with other defects that balance its charge, and their own scattering is left out, as is any heat that carriers conduct. For a shallow dopant, the free carriers can scatter more than the dopant does.", "The charge's pull on the ions is included only within the supercell. In 16 tests in r²SCAN, carrying it on to 11 Å by Coulomb's law typically raised the added resistivity by about 10% (from −4 to +21%), so it's probably a little low here, unless other charges screen that pull. The rates at the lowest frequencies typically rose by half, and at most nearly threefold, while some others fell. In 56 more tests it moved the lowest resonance by over 10% in about a tenth, and at most by a factor of two.", "Spin–orbit coupling is left out.", "In r²SCAN, the added resistivity at 1e20 per cm³ changes by 2.1% without the finest mesh of wavevectors, by relaxation times, and by 7.7% if the second neighbours' own force constants come from the strain alone.", "The pure crystal's band gap closes, or nearly so, at Γ in r²SCAN and PBEsol. The supercells' k-points avoid Γ, and have a gap.", "The pure crystal's own force constants and scattering rates were calculated once beforehand, in 125 core-hours, which the runs below leave out.", "VASP prints its BRMIX warning once in a charged cell's first, rough run, since that starts from neutral atoms' density. That one is harmless."]}, "run_times": ["r²SCAN relaxation in VASP, 2 runs (64 to 216 atoms): 627 to 1,393 s each on 32 vCPUs (AMD EPYC, Intel Xeon).", "r²SCAN relaxation in VASP (64 atoms): 59 s on 16 vCPUs (AMD EPYC).", "r²SCAN force constants in VASP (64 atoms): 700 s on 16 vCPUs (AMD EPYC).", "the change in the force constants, and the supercell's stability, 4 runs: 1 to 2 s each on 4 vCPUs (AMD EPYC, Intel Xeon).", "r²SCAN force constants in VASP, 2 runs (216 atoms): 1,493 to 2,187 s each on 32 vCPUs (AMD EPYC, Intel Xeon).", "the T-matrix, and the Boltzmann equation in phono3py, 3 runs: 403 to 464 s each on 16 vCPUs (AMD EPYC, Intel Xeon).", "the scattering's phase shifts, for any resonances, 3 runs: 74 to 105 s each on 16 vCPUs (AMD EPYC, Intel Xeon).", "HSE06 relaxation in VASP (64 atoms): 359 s on 16 vCPUs (AMD EPYC).", "HSE06 force constants in VASP (64 atoms): 1,225 s on 16 vCPUs (Intel Xeon).", "PBEsol relaxation in VASP, 2 runs (64 atoms): 393 to 399 s each on 16 vCPUs (AMD EPYC, Intel Xeon).", "PBEsol force constants in VASP (64 atoms): 323 s on 16 vCPUs (Intel Xeon)."]}